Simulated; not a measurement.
{"formula": "Ti2MnFe", "space_group": "Fm-3m", "property": "surface energy and work function", "of": {"face": "(1 0 0)", "terminations": ["2 Ti, with MnFe at 1.52 Å beneath it as cut", "MnFe, with 2 Ti at 1.52 Å beneath it as cut"]}, "method": {"name": "r²SCAN on a slab", "program": "dft", "known_error": "In our r²SCAN tests on four faces of Fe and Ni, work functions were 0.25 to 1.0 eV too low, and Fe's mean surface energy matched measurement; other magnets' are untested."}, "notes": ["The slab was started in the crystal's magnetic order, and no other was tried at the face.", "The surface stress is rough: in our test on one face of a metal, it went from 0.8 to 1.9 N/m with the mesh and the thickness.", "The moments are sizes, for each element's outermost atoms, however deep those lie. Each is within a sphere whose radius is about 0.4 of its atom's shortest bond, so a change in that bond at the face changes the value by that alone.", "The cut breaks 21.6 Ti–Fe (2.63 Å), 21.6 Ti–Mn (2.63 Å), 10.8 Mn–Fe (3.04 Å) and 10.8 Ti–Ti (3.04 Å) bonds per nm², for the two new faces together.", "The slab's two sides differ, so its energy and stress are their means, and any pair of numbers is in the order of the terminations.", "The slab is bare and stoichiometric. A learned potential (PET-OMat) chose its cut and starting positions, from which r²SCAN relaxed it, with its middle held. A reconstruction may have been missed, and no other thickness was tried.", "The remaining notes are on the crystal's structure and ground state.", "r²SCAN puts the magnetic metals Cr, Fe and Co too low in energy beside many of their compounds, so one that has been made can seem unstable, most of all where that element is among its competing phases.", "r²SCAN can give a metal moments that are too large, or that the real one lacks, and can choose the wrong order."], "structure": {"cell": {"a": 6.085}, "sites": [["Ti", "8c", 0.25, 0.25, 0.25], ["Mn", "4a", 0, 0, 0], ["Fe", "4b", 0.5, 0.5, 0.5]], "relaxed_in": "r²SCAN", "starting_structure": "a calculated one from the Open Quantum Materials Database", "slab": {"atoms": 16, "thickness_A": 12.2, "surface_cell": {"a": 4.3, "b": 4.3, "gamma": 90.0}}}, "values": {"mean_surface_energy_J_per_m2": 1.94, "work_function_eV": [3.57, 3.64], "mean_tensile_surface_stress_averaged_over_directions_N_per_m": 1.8, "outer_atoms_move_out_from_slab_middle_A": [{"Ti": -0.19}, {"Mn": 0.23, "Fe": -0.13}], "moment_within_spheres_of_topmost_atoms_μB": [{"Ti": 0.82, "Mn": 1.71, "Fe": 1.84}, {"Ti": 1.02, "Mn": 4.09, "Fe": 2.84}], "their_moment_within_spheres_in_the_crystal_μB": [{"Ti": 0.98, "Mn": 2.65, "Fe": 2.18}, {"Ti": 0.98, "Mn": 2.65, "Fe": 2.18}]}, "ground_state": {"method": "r²SCAN", "program": "dft", "energy_above_hull_meV_per_atom": 24, "magnetic_order": "ferrimagnetic"}, "run_times": {"this_property": ["The learned potential PET-OMat, first guess at the structure, which DFT may not use (4 atoms): 11 s on 4 vCPUs (AMD EPYC).", "The learned potential PET-OMat, screening and relaxations of candidate slabs, 3 runs (at most 96 atoms): from 20 s (1 face) to 79 s (8 faces) on 16 vCPUs (AMD EPYC), summing to 2.0 min.", "r²SCAN relaxation in a fixed cell, 4 runs (spin-polarised, cell with vacuum): from 26 s (12 atoms, 81 k-points, 6 steps) to 41 s (24 atoms, 45 k-points, 6 steps) on 16 vCPUs, summing to 2.3 min.", "r²SCAN single point, 5 runs (spin-polarised): from 26 s (12 atoms, 169 k-points, cell with vacuum) to 87 s (24 atoms, 104 k-points, cell with vacuum) on 16 vCPUs, summing to 4.4 min.", "r²SCAN single point, 3 runs (4 atoms, spin-polarised): from 1.8 min (3,718 k-points) to 2.3 min (3,211 k-points) on 4 vCPUs (Intel Xeon), summing to 6.1 min.", "Together these used 2.7 vCPU-hours.", "These runs were for 4 cuts of its faces together."]}}